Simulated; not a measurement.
{"formula": "AgZnNiF6", "space_group": "C2/c", "property": "relaxed structure and formation energy", "method": {"name": "r²SCAN+U (U = 2.4 eV on Ni)", "program": "dft", "known_error": "On oxides and halides with a U in our tests, it missed measured formation enthalpies by 0.03 eV per atom and volumes by 1% on average. Its competing phases and elements may have used one too. Put on one zero, their energies agreed within 0.13 meV per atom in nine of ten, but about one magnetic run in fifty ended in another state."}, "notes": ["A learned potential took the relaxation's first steps, and DFT finished it. No distortion of lower symmetry was looked for, except any that an order of spins or orbitals brings, so the crystal may be unstable against one.", "The hull is built from a list of measured and predicted phases of these elements, in the same method. Most of those were relaxed by a learned potential and then loosely by DFT, which in a few left the potential's cell as it was.", "The energies of the metals with a U, and of O₂, F₂ and Cl₂, each have a shift that is fitted to measured formation enthalpies.", "In our tests on fluorides of Cr and Co, the method favoured the metal's higher valence by about 0.2 eV per metal atom, which bears on the energy above the hull.", "A label such as F1 counts that element's sites, in the structure's order.", "The formation energy is relative to fcc Ag, hcp Zn, Ni's fitted energy and F₂'s fitted energy.", "Our list of phases has no other structure of this formula, so none was compared.", "r²SCAN+U can choose the wrong magnetic order, or give one to a crystal that really has none."], "caution": "Some of these results are doubtful; see the notes after them.", "structure": {"cell": {"a": 5.152, "b": 9.213, "c": 9.528, "beta": 91.56}, "sites": [["Ag", "4a", 0, 0, 0], ["Zn", "4e", 0, 0.3167, 0.25], ["Ni", "4e", 0, 0.6482, 0.25], ["F", "8f", 0.1596, 0.4864, 0.363], ["F", "8f", 0.1832, 0.1534, 0.3682], ["F", "8f", 0.1872, 0.2013, 0.8585]], "relaxed_in": "r²SCAN+U (U = 2.4 eV on Ni)", "before_relaxation": {"source": "a calculated one from the Alexandria database", "space_group": "P-31c", "cell": {"a": 5.333, "c": 9.516}, "sites": [["Ag", "2b", 0, 0, 0], ["Zn", "2c", "1/3", "2/3", 0.25], ["Ni", "2d", "2/3", "1/3", 0.25], ["F", "12i", 0.0024, 0.3546, 0.6364]]}}, "values": {"formation_energy_eV_per_atom": -2.053, "energy_above_hull_meV_per_atom": 32, "band_gap_eV": 0.64, "gap_is_direct": false, "least_direct_gap_eV": 0.66, "density_g_per_cm3": 5.08, "volume_Å3_per_atom": 12.56, "magnetic_order": "ferrimagnetic", "kind_of_order_is_decided_in_this_method": false, "net_moment_μB_per_formula_unit": 1.0, "dimensions_of_bonding": 3, "is_polar": false, "nearest_neighbours_Å": {"Zn–F": 1.95, "Ni–F": 1.97, "Ag–F": 2.13}, "neighbours": {"Ag": "6 F (2 at 2.13, 2 at 2.16 and 2 at 2.50 Å) [AgF₆ octahedron, uneven bonds]", "Zn": "6 F (2 at 1.95, 2 at 2.06 and 2 at 2.09 Å) [ZnF₆ octahedron, angles 81 to 96°]", "Ni": "6 F (2 at 1.97, 2 at 2.00 and 2 at 2.01 Å) [NiF₆ octahedron, angles 83 to 95°]", "F1": "1 Ni at 2.00 Å, 1 Zn at 2.06 Å and 1 Ag at 2.16 Å", "F2": "1 Ni at 2.01 Å, 1 Zn at 2.09 Å and 1 Ag at 2.13 Å", "F3": "1 Zn at 1.95 Å, 1 Ni at 1.97 Å (Zn–F–Ni 101°) and 1 Ag at 2.50 Å"}, "shortest_distances_of_other_pairs_Å": {"Zn–Ni": 3.01, "Ag–Ni": 3.72, "Ag–Zn": 3.77}, "lowest_mixture_of_other_formulas": [{"formula": "AgF2", "space_group": "Pbca", "share_of_atoms": 0.333, "formation_energy_eV_per_atom": -1.342, "structure_is_from": "the Materials Project"}, {"formula": "NiF2", "space_group": "P4_2/mnm", "share_of_atoms": 0.333, "formation_energy_eV_per_atom": -2.309, "structure_is_from": "the Materials Project"}, {"formula": "ZnF2", "space_group": "P4_2/mnm", "share_of_atoms": 0.333, "formation_energy_eV_per_atom": -2.605, "structure_is_from": "the Materials Project"}], "energy_above_that_mixture_meV_per_atom": 32}, "notes_on_the_results": {"notes": ["The crystal's relaxation began in space group P-31c with 18 atoms in the primitive cell, and didn't keep that symmetry.", "Through its 6 F, Ag shares corners with 6 Zn and 6 Ni. Through its 6 F, Zn shares edges with 3 Ni, and corners with 6 Ag. Through its 6 F, Ni shares edges with 3 Zn, and corners with 6 Ag.", "The magnetic order is undecided, since the lowest states are too close to rank with confidence.", "The gap depends on the order: in r²SCAN+U and on the same k-points, another state, with opposed spins and no net moment, has a gap that is 0.15 eV wider.", "Occupations of the d shells' natural orbitals, out of 1 for each spin, with U = 2.4 eV on Ni: Ni, majority 1.00 × 3, 0.99, 0.98 and minority 1.00 × 3, 0.11 × 2.", "The band gap is indirect, from a point near k = (0.3, 0, −0.38) to a point near k = (0.38, 0, 0.34). At their nearest, the two edges' k-points lie 0.21 Å⁻¹ apart. Both edges of the gap belong to the majority spin. The least direct gap within one spin lies at a point near k = (0.35, 0, 0.43). Here k is in the reciprocal axes of the conventional cell.", "The crystal has moments on Ag, which has no U, and in our tests on such compounds the gap in r²SCAN+U was typically a third of HSE06's."]}, "run_times": {"relaxation_and_ground_state": ["The learned potential PET-OMat, first guess at the structure, which DFT may not use (18 atoms): 9 s on 4 vCPUs (AMD EPYC).", "r²SCAN+U single point, 7 runs (18 atoms): from 11 s (48 k-points, spin-polarised) to 31 s (150 k-points, spin-polarised, light settings) on 4 vCPUs (AMD EPYC), summing to 2.2 min.", "r²SCAN+U single point, 19 runs (spin-polarised): from 9 s (18 atoms, 192 k-points, light settings) to 95 s (36 atoms, 96 k-points, light settings) on 16 vCPUs (AMD EPYC), summing to 10 min.", "r²SCAN+U search for the lowest filling of the orbitals (18 atoms, 12 k-points, spin-polarised, light settings): 34 s on 4 vCPUs (AMD EPYC).", "r²SCAN+U relaxation, 5 runs (spin-polarised): from 21 s (18 atoms, 196 k-points, 6 steps) to 3.6 min (36 atoms, 90 k-points, 14 steps) on 16 vCPUs (AMD EPYC), summing to 7.2 min.", "r²SCAN+U single point with band energies, 3 runs (18 atoms, 160 k-points, spin-polarised): from 17 s (bands at 15 k-points) to 35 s (bands at 182 k-points) on 16 vCPUs (AMD EPYC), summing to 77 s.", "Together these used 5.2 vCPU-hours."]}}